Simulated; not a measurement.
{"formula": "Ba2Ga6O11", "space_group": "Pnnm", "property": "point defect", "of": {"defect": "Ce on Ba's site", "site": ["Ba", "4g", 0.3936, 0.6402, 0]}, "method": {"name": "r²SCAN supercell at one k-point, searched from several starting structures in PBEsol, corrected for its size, and set against HSE06's band edges", "program": "VASP 6.6.1, with our DFT code for the band edges and the permittivity, and pydefect 0.10.1 for the correction", "known_error": "Levels of a 4f shell weren't checked against measurement, but in r²SCAN Eu's lay 1.1 and 2.9 eV nearer the valence band, in two crystals, than an empirical model of spectra puts them; formation energies were 0.5 eV off for Schottky and Frenkel pairs, nearly all in halides, and a like calculation of neutral oxygen vacancies was 0.8 eV off."}, "notes": ["Charges from +2 to 0 were calculated, in a supercell of 152 atoms whose images lie 10.2 Å apart. There, at one mean-value k-point, away from Γ, VASP relaxed twelve defect structures with PBEsol, and then, with r²SCAN, the best at each charge that the defect held. A relaxation stops, often at its first step in the second functional, once it is predicted to gain under 4 meV more in the first or 8 meV in the second, and that gain is counted. One that runs out of steps may have up to 50 meV left. The size correction (after Kumagai and Oba) uses a static permittivity of 11.5 to 13.1 by axis. Of two sites it is on the one that is lowest at a charge of +2, by 0.92 eV in PBEsol. Its other charges were started only there, and on another site its levels may differ.", "Only the nearest neighbours are listed, so longer bonds may be left out.", "The remaining notes are on the crystal's structure and ground state.", "The gap in r²SCAN is typically 20 to 30% too narrow, by our tests."], "caution": "Some of these results are doubtful; see the notes after them.", "values": {"stable_charges": null, "transition_levels": null, "formation_energy_with_fermi_level_at_valence_band_top_eV": null, "formation_energy_with_fermi_level_in_mid_gap_eV": null}, "structure": {"cell": {"a": 5.096, "b": 22.998, "c": 8.805}, "sites": [["Ba", "4g", 0.0335, 0.155, 0], ["Ba", "4g", 0.3936, 0.6402, 0], ["Ga", "2a", 0, 0, 0], ["Ga", "2c", 0, 0.5, 0], ["Ga", "4e", 0, 0, 0.3328], ["Ga", "8h", 0.0103, 0.4272, 0.3207], ["Ga", "8h", 0.1137, 0.2868, 0.2058], ["O", "4g", 0.0605, 0.2989, 0], ["O", "4g", 0.3275, 0.0546, 0], ["O", "4g", 0.3279, 0.456, 0], ["O", "8h", 0.0063, 0.6529, 0.3208], ["O", "8h", 0.0278, 0.7835, 0.2632], ["O", "8h", 0.1442, 0.951, 0.1633], ["O", "8h", 0.1777, 0.548, 0.1576]], "relaxed_in": "r²SCAN", "starting_structure": "a calculated one from the Materials Project"}, "ground_state": {"method": "r²SCAN", "program": "our DFT code", "energy_above_hull_meV_per_atom": 0, "magnetic_order": "none"}, "notes_on_the_results": {"notes": ["The band edges are HSE06's, by our DFT code, 4.5 eV apart. Aligned by the mean electrostatic potential, HSE06's valence-band top lies 0.76 eV below r²SCAN's, and its conduction-band bottom 0.34 eV above r²SCAN's, whose gap is 3.44 eV with the supercell's settings. Unless it is said below, a deep level stays put while those edges move, so its depth changes by that edge's shift.", "The defect's levels aren't settled, since at a charge of 0 a run didn't finish or didn't settle.", "The study goes on without counting those runs of the defect, so none of the numbers below is settled. As the Fermi level rises through the gap, the defect's charge goes from +2 to +1, then 0. (+2/+1) lies 1.66 eV above the valence-band top and 2.88 eV below the conduction-band bottom. (+1/0) isn't settled: at a charge of 0, a state that holds its electron may be missing. It isn't known whether the defect can turn negative.", "At a charge of +2, it has 7 O at 2.16 to 2.60 Å, where Ba had 7 O at 2.63 to 3.11 Å. At a charge of +1, with one unpaired electron and 97% of the atoms' spin on one Ce, it has 7 O at 2.39 to 2.75 Å, where Ba had 7 O at 2.63 to 3.11 Å.", "Formation energy, not settled: −0.66 eV with the Fermi level in mid-gap (−4.58 eV at the valence-band top and 1.58 eV or less at the conduction-band bottom), under the conditions of growth that favour the defect most, with chemical potentials, counted from the elements at 0 K, of −4.17 eV for Ce and −3.09 eV for Ba, in equilibrium with solid BaGa₄O₇ (structure by analogy), solid Ce₁₁O₂₀ from the Materials Project and solid GaO from our own calculations. Where the energy is below zero, the defect would form until it had moved the Fermi level.", "At a charge of +2 the defect can capture an electron from the conduction-band bottom, which frees 2.88 eV. Its luminescence isn't settled, since its levels aren't, so these numbers are only for information. The atoms then move, by 2.2 amu^½ Å in mass-weighted distance, and give 0.95 eV to phonons, so the emission peaks at 1.93 eV. Of that relaxation, 0.11 eV is the correction for the cell's size, mostly for the ions' polarisation beyond it. The motion and its forces are only those within the cell. By the forces that set off that motion, the phonons' mean energy is 54 meV, and so the Huang–Rhys factor is 18. That makes the band 0.54 eV wide at half its height in the cold, and 0.61 eV at 300 K. The two states' parabolas cross 0.98 eV up, which is the classical barrier to capture without light. Any error in HSE06's gap passes into these energies.", "At a charge of +2 and 0 at least one starting structure didn't settle, or rearranged the whole cell, and is left out. Where Ce has a partly filled d or f shell, its levels are less sure, since r²SCAN misplaces such a shell. Spin–orbit coupling is left out, though it is strong in the f shell of Ce.", "These further numbers aren't settled. By r²SCAN's own states, at +2, +1 and 0, (+1/0) lies 0.35 eV inside the conduction band. A carrier in a wide orbital is counted from its band edge there, and moves with it from r²SCAN to HSE06. The energy of so spread an electron depends on the cell. At its one k-point, the perfect crystal's lowest empty level lies 0.58 eV above the conduction-band bottom."]}, "run_times": {"this_property": ["Our DFT code, r²SCAN single point (76 atoms, 15 k-points): 15 s on 16 vCPUs (AMD EPYC).", "Our DFT code, HSE06 single point with band energies (76 atoms, 6 k-points, bands at 1 k-point): 6.0 min on 32 vCPUs (Intel Xeon).", "Our DFT code, r²SCAN single point with band energies (76 atoms, 24 k-points, bands at 4 k-points): 31 s on 16 vCPUs (AMD EPYC).", "Our DFT code, r²SCAN DFPT Γ-point phonons, permittivity and Born charges with their ground state (76 atoms, 15 k-points, further k-points of its own for the field's response): 10 min on 16 vCPUs (AMD EPYC).", "pydefect, finite-size charge corrections, 9 runs: 2 to 4 s each on 4 vCPUs, summing to 23 s.", "Its runs, timed or not, include those on the perfect crystal, and any on an element, but not those behind its hull of competing phases."]}}